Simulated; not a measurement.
{"formula": "Zr4InGaC2", "space_group": "P-6m2", "property": "plasma frequency and Fermi velocity", "method": {"name": "r²SCAN", "program": "The DFT code and BoltzTraP2 26.3.1", "known_error": "In our tests on 28 metals, its plasma frequencies missed the measured ones by 13% in the median and were mostly too high, most of all in the magnets Fe and FeSn, at 1.7 and 2.6 times the measured."}, "notes": ["BoltzTraP2 interpolated the bands from 735 irreducible k-points. The sums over the Fermi surface are at 300 K, without spin–orbit coupling. The plasma frequency is Drude's, unscreened. All electrons are taken to have one mean free path λ, which isn't calculated. Correlations that make electrons heavier are left out."], "values": {"plasma_frequency_eV": 3.79, "rms_fermi_velocity_1e5_m_per_s": 5.93, "resistivity_times_mean_free_path_1e-16_ohm_m2": 21.0, "lowest_plasma_frequency_eV": 1.44, "highest_plasma_frequency_eV": 4.52, "resistivity_times_mean_free_path_along_best_axis_1e-16_ohm_m2": 15.1, "resistivity_times_mean_free_path_along_worst_axis_1e-16_ohm_m2": 98.4}, "structure": {"cell": {"a": 3.348, "c": 14.592}, "sites": [["Zr", "2g", 0, 0, 0.3442], ["Zr", "2h", "1/3", "2/3", 0.1726], ["In", "1a", 0, 0, 0], ["Ga", "1d", "1/3", "2/3", 0.5], ["C", "2i", "2/3", "1/3", 0.2576]], "relaxed_in": "r²SCAN", "starting_structure": "a calculated one from the Open Quantum Materials Database"}, "ground_state": {"method": "r²SCAN", "program": "dft", "energy_above_hull_meV_per_atom": 38, "magnetic_order": "none"}, "notes_on_the_results": {"notes": ["The plasma frequency is 4.52 eV in the ab plane and 1.44 along c, with a root mean square of 3.79. On their own k-mesh, these sums have 0.28 states per eV and atom at the Fermi level.", "The resistivity times λ is 15.1 × 10⁻¹⁶ Ω m² in the ab plane and 98.4 along c, with a harmonic mean of 21.0."]}, "run_times": {"this_property": ["r²SCAN single point with band energies, 2 runs (8 atoms, 432 k-points): 17 s (bands at 72 k-points) and 25 s (bands at 132 k-points) on 4 vCPUs (AMD EPYC).", "r²SCAN single point with band energies, 5 runs (8 atoms, 432 k-points): from 10 s (bands at 300 k-points) to 17 s (bands at 320 k-points) on 16 vCPUs (AMD EPYC), summing to 74 s.", "BoltzTraP2, band interpolation and Boltzmann transport, 4 runs (8 atoms, 5 bands): from 5 s (72 irreducible k-points) to 7 s (735 irreducible k-points) on 4 vCPUs (Intel Xeon), summing to 22 s.", "Together these used 24 vCPU-minutes."]}}